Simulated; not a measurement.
{"formula": "Tl2Mn2O7", "space_group": "Fd-3m", "property": "relaxed structure and formation energy", "method": {"name": "r²SCAN+U (U = 1.7 eV on Mn)", "program": "our DFT code", "known_error": "On oxides and halides with a U in our tests, it missed measured formation enthalpies by 0.03 eV per atom and volumes by 1% on average. Its competing phases and elements may have used any of our builds. Put on one zero, their energies agreed within 0.13 meV per atom in nine of ten, but about one magnetic run in fifty ended in another state."}, "notes": ["A learned potential took the relaxation's first steps, and DFT finished it. No distortion of lower symmetry was looked for, except any that an order of spins or orbitals brings, so the crystal may be unstable against one.", "The values with spin–orbit coupling rest on a further run, with no atom moved and the spins started along c. All the others leave it out. In our tests on six compounds, our DFT code and VASP differed by 0.01 eV per atom on average in the coupling's effect on the formation energy.", "The hull is built from a list of measured and predicted phases of these elements, in the same method. Most of those were relaxed by a learned potential and then loosely by DFT, which in a few left the potential's cell as it was.", "The energies of the metals with a U, and of O₂, F₂ and Cl₂, each have a shift that is fitted to measured formation enthalpies.", "A label such as O1 counts that element's sites, in the structure's order.", "The formation energy is relative to hcp Tl, Mn's fitted energy and O₂'s fitted energy.", "Our list of phases has no other structure of this formula, so none was compared.", "In our tests on oxides, the gap in r²SCAN with a U missed measured ones by 0.5 eV on average, and was about as often too wide as too narrow.", "r²SCAN+U can choose the wrong magnetic order, or give one to a crystal that really has none."], "caution": "Some of these results are doubtful; see the notes after them.", "structure": {"origin_choice": 2, "cell": {"a": 9.92}, "sites": [["Tl", "16c", 0, 0, 0], ["Mn", "16d", 0.5, 0.5, 0.5], ["O", "8a", 0.125, 0.125, 0.125], ["O", "48f", 0.4247, 0.125, 0.125]], "relaxed_in": "r²SCAN+U (U = 1.7 eV on Mn)", "before_relaxation": {"source": "a calculated one from the Materials Project", "space_group": "Fd-3m", "origin_choice": 2, "cell": {"a": 9.911}, "sites": [["Tl", "16c", 0, 0, 0], ["Mn", "16d", 0.5, 0.5, 0.5], ["O", "8a", 0.125, 0.125, 0.125], ["O", "48f", 0.4257, 0.125, 0.125]]}}, "values": {"formation_energy_eV_per_atom": -1.427, "energy_above_hull_meV_per_atom": 0, "band_gap_eV": 0.22, "gap_is_direct": false, "least_direct_gap_eV": 1.02, "density_g_per_cm3": 8.58, "volume_Å3_per_atom": 11.09, "magnetic_order": "ferromagnetic", "kind_of_order_is_decided_in_this_method": true, "net_moment_μB_per_formula_unit": 6.0, "formation_energy_with_spin_orbit_eV_per_atom": -1.407, "band_gap_with_spin_orbit_eV": 0.21, "dimensions_of_bonding": 3, "is_polar": false, "nearest_neighbours_Å": {"Mn–O": 1.91, "Tl–O": 2.15}, "neighbours": {"Tl": "8 O (2 at 2.15 and 6 at 2.47 Å, the nearest two 180° apart)", "Mn": "6 O at 1.91 Å [MnO₆ octahedron, angles 85 to 95°]", "O1": "4 Tl at 2.15 Å", "O2": "2 Mn at 1.91 Å (134° apart) and 2 Tl at 2.47 Å"}, "shortest_distances_of_other_pairs_Å": {"Tl–Tl": 3.51, "Tl–Mn": 3.51, "Mn–Mn": 3.51}, "lowest_mixture_of_other_formulas": [{"formula": "MnO2", "space_group": "P4_2/mnm", "share_of_atoms": 0.545, "formation_energy_eV_per_atom": -1.836, "structure_is_from": "the Materials Project"}, {"formula": "Tl2O3", "space_group": "Ia-3", "share_of_atoms": 0.455, "formation_energy_eV_per_atom": -0.872, "structure_is_from": "the Materials Project"}], "energy_above_that_mixture_meV_per_atom": -29}, "measured": ["The measured magnetic order is ferromagnetic, by neutron diffraction, at low temperature (quoted by Gardner et al., arXiv:0906.3661, 2009).", "The measured Curie temperature is 123.2 K (quoted by Gardner et al., arXiv:0906.3661, 2009).", "The measured Weiss temperature is 175 K (quoted by Gardner et al., arXiv:0906.3661, 2009).", "A real order can be non-collinear, or repeat over a longer distance than any of the few arrangements that are calculated.", "Measured: optical gap 1.6 eV (pyrochlore, 295 K, approximate, from onset of optical conductivity, reflectivity Kramers-Kronig analysis).", "Measured: optical gap 1.6 eV (polycrystal, 295 K, interband onset of optical conductivity).", "Measured: saturation moment per atom 0.498 μB (pyrochlore)."], "notes_on_the_results": {"notes": ["Through its 8 O, Tl shares edges with 6 Tl and 6 Mn. Through its 6 O, Mn shares edges with 6 Tl, and corners with 6 Mn (Mn–O–Mn 134°).", "The relaxed crystal is itself among the listed phases, one from the Materials Project, and the Materials Project or the COD lists a sample in its space group.", "The gap depends on the magnetic order: on the k-points of the final runs in r²SCAN+U, an order with opposed spins at +12.3 meV per Mn has a gap about 0.7 eV wider than the given order's.", "Occupations of the d shells' natural orbitals, out of 1 for each spin, with U = 1.7 eV on Mn: Mn, majority 0.99 × 2, 0.98, 0.52 × 2 and minority 0.31 × 2, 0.11 × 2, 0.09.", "The electrons with a U may settle in several states, and this is the lowest that a search found in this cell.", "The band gap runs from the top of the valence bands at Γ in the majority spin to the bottom of the conduction bands at Γ in the other. The least direct gap within one spin lies at Γ."]}, "run_times": {"relaxation_and_ground_state": ["Our DFT code, r²SCAN+U single point, 17 runs (22 atoms, spin-polarised): from 10 s (3×3×3 k-mesh, light settings) to 37 s (4×4×4 k-mesh) on 4 vCPUs (AMD EPYC), summing to 5.0 min.", "Our DFT code, r²SCAN+U single point, 7 runs (spin-polarised): from 14 s (44 atoms, 32 k-points, light settings) to 26 s (44 atoms, 64 k-points, light settings) on 16 vCPUs, summing to 2.4 min.", "Our DFT code, r²SCAN+U search for the lowest filling of the orbitals, 2 runs (22 atoms, 2×2×2 k-mesh, spin-polarised, light settings): 8 to 10 s each on 4 vCPUs (AMD EPYC).", "Our DFT code, r²SCAN+U relaxation, 3 runs (spin-polarised, 5 steps): from 13 s (22 atoms, 4×4×4 k-mesh) to 44 s (44 atoms, 36 k-points) on 16 vCPUs (AMD EPYC), summing to 83 s.", "Our DFT code, r²SCAN+U single point (22 atoms, 4×4×4 k-mesh, light settings): 9 s on 4 vCPUs (AMD EPYC).", "Our DFT code, r²SCAN+U single point with band energies, 2 runs (22 atoms, 6×6×6 k-mesh, spin-polarised): 10 s (bands at 2 k-points) and 17 s (bands at 29 k-points) on 16 vCPUs (AMD EPYC).", "Our DFT code, r²SCAN+U single point with band energies (22 atoms, 4×4×4 k-mesh, bands at 8 k-points, spin-polarised): 17 s on 4 vCPUs (AMD EPYC).", "Our DFT code, r²SCAN+U+SOC single point with band energies (22 atoms, 4×4×4 k-mesh, bands at 8 k-points): 83 s on 16 vCPUs (AMD EPYC).", "Together these used 1.9 vCPU-hours."]}}